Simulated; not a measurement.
{"formula": "YbGa2Al2", "space_group": "I4/mmm", "property": "optical response and colour of a metal", "method": {"name": "r²SCAN", "program": "dft", "known_error": "In our tests on 21 metals, its reflectance near 633 nm missed the measured one by 4 percentage points in the median, but by 19 to 28 in copper, TiN and AuAl₂, and in an earlier test by 38 in VN."}, "notes": ["The spectrum is that of independent particles, without local fields or spin–orbit coupling. The free electrons' damping isn't calculated, but taken as 0.1 eV. The transitions between bands are smeared by 0.1 eV, and their lifetimes, which would smooth peaks and dips, are left out.", "A reflectance is a flat surface's at normal incidence, and the colour is that of its mirror reflection in daylight. They and ε are means over polarisations. The film is free-standing and has that mean ε, and the sunlight is AM1.5G. The sphere is far smaller than the wavelength, and a value for a range is a mean over photon energy. The dip is the lowest clear local minimum from 390 to 750 nm, and its place is only rough.", "Correlation, which makes the electrons of a narrow f band heavier, is left out, so the real plasma energies are probably lower. r²SCAN misplaces the f levels of Yb, so the transitions from or to them are unreliable.", "The lowest plasmon is taken as the first energy at which ε₁ rises through zero with an ε₂ under 2, or under 5 if that zero is sharp. The strongest peak of energy loss can lie far higher. Over 8 eV ε₁ often grazes zero, so the plasmon can be many eV wide, and another zero could have counted. Its energy hasn't been tested against measurement.", "The remaining notes are on the crystal's structure and ground state.", "r²SCAN binds trivalent Yb too weakly, by about 0.6 eV for each Yb atom beyond its usual error, and divalent YbCl₂ by 0.4, in our tests against measurement. It also puts Yb's filled 4f levels too high, which narrows the gap of a compound of divalent Yb or closes it."], "structure": {"cell": {"a": 4.179, "c": 10.897}, "sites": [["Yb", "2a", 0, 0, 0], ["Ga", "4e", 0, 0, 0.3884], ["Al", "4d", 0, 0.5, 0.25]], "relaxed_in": "r²SCAN", "starting_structure": "a calculated one from the Materials Project"}, "values": {"unscreened_plasma_energy_of_free_electrons_eV": 4.1, "least_unscreened_plasma_energy_over_polarisations_eV": 3.48, "polarisation_of_plasmon_and_onset": "across c", "lowest_plasmon_eV": 14.13, "interband_onset_eV": null, "reflectance_percent": {"450 nm": 59, "550 nm": 54, "633 nm": 53, "650 nm": 53}, "permittivity_at_633_nm": {"ε1": 6.2, "ε2": 24}, "dip_in_reflectance": {"wavelength_nm": 700, "reflectance_percent": 52}, "interband_ε2": {"0.5 eV": 79, "0.75 eV": 60, "1 eV": 35, "1.25 eV": 20, "1.5 eV": 18, "2 eV": 24, "3 eV": 20, "5 eV": 5.8}, "colour_CIELAB": {"L*": 79, "a*": 0, "b*": -3, "C*": 3}, "sunlight_absorbed_by_an_opaque_piece_percent": 40, "daylight_through_a_10_nm_film_percent": 17, "width_of_hyperbolic_range_eV": 0.0, "absorption_of_a_small_sphere_in_water_um2_per_um3": {"400 to 700 nm": 11, "700 to 1350 nm": 5.6}, "mean_interband_ε2_from_800_to_2500_nm": 38}, "ground_state": {"method": "r²SCAN", "program": "dft", "energy_above_hull_meV_per_atom": 0, "magnetic_order": "none"}, "notes_on_the_results": {"notes": ["The free electrons' plasma energy is 4.10 eV (4.4 across c and 3.5 along c). The plasmon is given for light polarised across c, where the crystal conducts best. That polarisation's ε₁ first rises through zero at 1.66 eV, but with an ε₂ of 18 that is too damped to count as a plasmon. The lowest zero that is sharp, or has little loss, is the plasmon at 14.13 eV.", "Up to 8 eV, the mean ε₂ of the transitions between bands has local peaks of 27 at 2.5 eV and 26 at 3.3 eV. For light polarised across c, the ε₂ of the transitions between bands is already over 1 at 0.3 eV, the lowest energy that is looked at, so no onset is given. A clear window, in which it stays under 1 just above the plasmon, is looked for only where the plasmon lies under 5 eV.", "At 633 nm, depending on the polarisation, it reflects 50% across c and 58% along c, a contrast of 8 points.", "The absorption of a small sphere of it in water has no strong, clear peak between 0.5 and 5 eV, but rises to 59 μm² per μm³ by 5 eV. The sphere's plasmon needs ε₁ near −3.5 and a small ε₂.", "From 1.20 eV to 1.66 eV, ε₁ is negative for one polarisation and positive for another, and that is the widest of several such stretches. But to count as hyperbolic it has to be larger in size than ε₂ in both, and no such range is 0.05 eV wide. Within that stretch it comes nearest at 1.31 eV, where ε is −13 + 22i across c and 8.7 + 14i along c.", "The remaining notes are on the crystal's structure and ground state.", "Spin–orbit coupling takes the ground state's density of states at the Fermi level from 0.32 to 0.42 per eV per atom."]}, "run_times": {"this_property": ["r²SCAN single point with independent-particle optics (5 atoms, 800 k-points, 34 empty bands): 3.3 min on 4 vCPUs (AMD EPYC)."]}}